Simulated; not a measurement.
{"formula": "HfCr3Pt12", "space_group": "P4/mmm", "property": "Bader charges", "method": {"name": "r²SCAN, with Bader's analysis of the density", "program": "our DFT code", "known_error": "In our tests on over 100 crystals, our DFT code's and VASP's mean charges of an element differed by 0.01 e in the median, and by about 0.3 e at most, in perchlorates, where our DFT code's match a calculation with all the electrons."}, "notes": ["Sites are numbered by element in the order of the structure's list, and are given only where an element's atoms differ by 0.05 e or more.", "A Bader charge is not an oxidation state: in a salt it's usually smaller, and in an alloy it also counts how the atoms share the space.", "Our own script averages the atoms' charges, and gives any maximum of the density on a bond between two like atoms of a non-metal or metalloid to those atoms.", "Electrons between the atoms, as in an electride, count as an atom's unless the density has a maximum there.", "The values leave out spin–orbit coupling.", "The remaining notes are on the crystal's structure and ground state.", "r²SCAN puts the magnetic metals Cr, Fe and Co too low in energy beside many of their compounds, so one that has been made can seem unstable, most of all where that element is among its competing phases.", "r²SCAN can give a metal moments that are too large, or that the real one lacks, and can choose the wrong order."], "caution": "The crystal's structure or ground state is in some doubt; see the notes after the results.", "values": {"mean_charges_e": {"Hf": 2.0, "Cr": 1.18, "Pt": -0.46}, "charges_of_unlike_sites_e": {"Pt1": -0.64, "Pt2": -0.37, "Pt3": -0.42, "Pt4": -0.51, "Pt5": -0.41}, "mean_basin_volumes_Å3": {"Hf": 11.1, "Cr": 9.6, "Pt": 16.9}}, "structure": {"cell": {"a": 3.929, "c": 15.703}, "sites": [["Hf", "1a", 0, 0, 0], ["Cr", "1b", 0, 0, 0.5], ["Cr", "2g", 0, 0, 0.2565], ["Pt", "1c", 0.5, 0.5, 0], ["Pt", "1d", 0.5, 0.5, 0.5], ["Pt", "2h", 0.5, 0.5, 0.253], ["Pt", "4i", 0, 0.5, 0.1286], ["Pt", "4i", 0, 0.5, 0.3775]], "relaxed_in": "r²SCAN", "starting_structure": "a guess, made by putting other elements into another crystal's structure, and relaxing or resizing it with learned potentials"}, "ground_state": {"method": "r²SCAN", "program": "our DFT code", "energy_above_hull_meV_per_atom": 4, "magnetic_order": "ferromagnetic", "kind_of_order_is_decided_in_this_method": false}, "notes_on_the_results": {"notes": ["The remaining notes are on the crystal's structure and ground state.", "The magnetic order is undecided, since the lowest states are too close to rank with confidence."]}, "run_times": {"this_property": ["Our DFT code, r²SCAN single point with Bader charges (16 atoms, 1,152 k-points, spin-polarised): 3.4 min on 16 vCPUs (Intel Xeon)."]}}